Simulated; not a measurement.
{"formula": "Li3DySb2", "space_group": "P-3m1", "property": "point defect", "of": {"defect": "Dy vacancy"}, "method": {"name": "HSE06 supercell at one k-point, with the atoms held where r²SCAN left them after a search in PBEsol, and corrected for its size", "program": "VASP 6.6.1, with our DFT code for the band gap and the permittivities, and pydefect 0.10.1 for the correction", "known_error": "This sort of defect wasn't checked systematically, but donors' levels deeper than 0.1 eV were 0.3 eV from measured ones on average, and anion vacancies' 0.5 eV; those tests had no host whose gap r²SCAN closes."}, "notes": ["Charges from +1 to −3 were calculated, in a supercell of 54 atoms whose images lie 10.6 Å apart. There, at one mean-value k-point, away from Γ, VASP relaxed 16 defect structures with PBEsol, and then, with r²SCAN, the best at each charge that the defect held. A relaxation stops, often at its first step in the second functional, once it is predicted to gain under 4 meV more in the first or 8 meV in the second, and that gain is counted. One that runs out of steps may have up to 50 meV left. The size correction (after Kumagai and Oba) uses a static permittivity of 24 to 28 by axis, from our DFT code's perturbation theory with r²SCAN. That functional gives this crystal next to no gap, so the permittivity is a rough one, from a coarse k-mesh that avoids the points of high symmetry.", "At a charge of −1 or above, the vacancy's holes can bond the anions around it in many ways. So further starting structures brought those anions together, or moved one towards the empty site. The most promising new structures, if any, were also relaxed in r²SCAN, and count where it finds them clearly lower. A still lower one isn't ruled out.", "The remaining notes are on the crystal's structure and ground state.", "Dy is calculated as trivalent, with its 4f electrons held in the core, so their moment and levels are left out. Its PAW file is pslibrary's, regenerated with an added f projector that was set by agreement with VASP.", "The ground state's values with spin–orbit coupling are our DFT code's without it, plus the changes that VASP finds in r²SCAN, since our DFT code can't add it with our PAW files that hold 4f electrons in the core."], "caution": "Some of these results are doubtful; see the notes after them.", "structure": {"cell": {"a": 4.527, "c": 7.172}, "sites": [["Li", "1a", 0, 0, 0], ["Li", "2d", "1/3", "2/3", 0.1475], ["Dy", "1b", 0, 0, 0.5], ["Sb", "2d", "1/3", "2/3", 0.7479]], "relaxed_in": "r²SCAN", "starting_structure": "a calculated one from the Materials Project"}, "values": {"host_band_gap_eV": 0.12, "stable_charges": [0, -1, -2, -3], "further_charges_may_be_stable": true, "transition_levels": [{"charges": "0/-1", "above_valence_band_eV": 0.0, "below_conduction_band_eV": 0.12, "kind": "shallow acceptor"}, {"charges": "-1/-2", "above_valence_band_eV": 0.02, "below_conduction_band_eV": 0.1, "kind": "shallow acceptor"}, {"charges": "-2/-3", "above_valence_band_eV": 0.04, "below_conduction_band_eV": 0.08, "kind": "shallow acceptor"}]}, "ground_state": {"method": "r²SCAN", "program": "our DFT code", "energy_above_hull_meV_per_atom": 0, "magnetic_order_without_4f_moments": "none"}, "notes_on_the_results": {"notes": ["VASP then ran HSE06 on two of the defect's structures and on the perfect cell, with the atoms held. Those are the states that were stable in r²SCAN or might become so, and the hybrid hasn't tested any other charge. The valence-band top is the perfect cell's highest level, moved by r²SCAN's step from its k-point to the true top, and the gap of 0.1 eV is HSE06's by our DFT code. Spin–orbit coupling is left out, and may narrow that gap by up to a few tenths of an eV. The 4f electrons of Dy are held in the core, so any band edge, level or trapping that they would bring is left out.", "As the Fermi level rises through the gap, the defect's charge goes from 0 to −1, then −2, then −3. (0/−1) is shallow: no deeper state of its hole was found, and a hydrogen-like model with a calculated band mass of 0.23 free-electron masses binds it by under 0.01 eV. (−1/−2) is shallow: no deeper state of its hole was found, and a hydrogen-like model with a calculated band mass of 0.23 free-electron masses binds it by roughly 0.02 eV. (−2/−3) is shallow: no deeper state of its hole was found, and a hydrogen-like model with a calculated band mass of 0.23 free-electron masses binds it by roughly 0.044 eV. No positive state was found to be stable in the gap.", "Counting from the valence-band top, the study from r²SCAN's energies, in the same gap, has (0/−1) shallow, under 0.01 eV from the valence-band top by a hydrogen-like model; (−1/−2) shallow, about 0.02 eV from the valence-band top by a hydrogen-like model; (−2/−3) shallow, about 0.044 eV from the valence-band top by a hydrogen-like model.", "At a charge of −3, its 6 nearest Sb (at first 3.16 Å away) move about 0.05 Å outwards, and its 8 nearest Li (at first 3.59 to 3.64 Å away) move by 0.1 to 0.3 Å inwards.", "In HSE06 some of the charge is in a band at a charge of −2, so that state is left out.", "These further numbers aren't settled. A state at a charge of −2 isn't counted, since some of the charge is in a band. If it is counted, then by HSE06's own states, at −2 and −3, (−2/−3) lies 0.04 eV below the conduction-band bottom. The energy of so spread a hole depends on the cell. At its one k-point, the perfect crystal's highest filled level lies 0.37 eV below the valence-band top, and the hole gains up to 0.11 eV by exchange with itself.", "With so narrow a gap in r²SCAN the bands are far from parabolic, so the band mass is rough, and so is a shallow level's depth.", "The study in r²SCAN has these doubts, which the hybrid hasn't tested. With the Fermi level at the conduction-band bottom, Li on Dy's site and a distant vacancy of Li together cost 1.1 eV less, so there this vacancy may turn into such a pair.", "A shallow level's depth isn't the hybrid's own, since the model takes its mass and permittivity from the study in r²SCAN. The level (−1/−2) lies so near the conduction-band bottom that the charge −2 may not be stable. The level (−2/−3) lies so near the conduction-band bottom that the charge −3 may not be stable.", "In r²SCAN the crystal's bands meet or nearly do, so its step to the valence-band top is rough.", "The remaining notes are on the crystal's structure and ground state.", "The ground state's bands, in r²SCAN, touch or overlap only slightly, and that functional can close a real gap."]}, "run_times": {"this_property": ["Our DFT code, r²SCAN single point, 2 runs (6 atoms): 6 s (100 k-points) and 8 s (384 k-points) on 4 vCPUs (AMD EPYC).", "Our DFT code, HSE06 single point with band energies (6 atoms, 144 k-points, bands at 1 k-point): 38 s on 16 vCPUs (AMD EPYC).", "Our DFT code, r²SCAN single point with band energies (6 atoms, 196 k-points, bands at 4 k-points): 7 s on 4 vCPUs (AMD EPYC).", "Our DFT code, r²SCAN DFPT permittivity and Born charges with their ground state (6 atoms, 75 k-points): 1.8 min on 4 vCPUs (AMD EPYC).", "Our DFT code, r²SCAN DFPT Γ-point phonons with their ground state (6 atoms, 75 k-points): 4.2 min on 4 vCPUs (AMD EPYC).", "pydefect, finite-size charge corrections, 19 runs: 2 to 3 s each on 4 vCPUs (AMD EPYC), summing to 44 s.", "Its runs, timed or not, include those on the perfect crystal, and the semilocal search for the defect's structures."]}}